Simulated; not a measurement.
{"formula": "LuZrF7", "space_group": "P2_1", "property": "refractive index and optical absorption", "method": {"name": "r²SCAN by independent particles, moved to HSE06's gap, without excitons, local fields, phonons or spin–orbit coupling", "program": "dft", "known_error": "In our tests on 54 crystals with direct gaps over 1.2 eV, it missed the refractive index measured below the gap by 3% on average, while Abbe numbers were about a quarter too high, and absorption near the edge was often only half the measured."}, "notes": ["r²SCAN puts lutetium's filled 4f level too high, so it may form the valence top here or mix into it, where a real crystal's doesn't.", "The onsets rest on HSE06's gap, which is too narrow in such halides, and leave out excitons, which lower a real edge and so take back part of that error. In our tests on five, that gap lay from 1.5 eV under the measured edge of absorption to 0.3 above it.", "The remaining notes are on the crystal's structure and ground state.", "r²SCAN puts Lu's filled 4f levels above fluorine's 2p band, so a fluoride's gap can be too narrow in r²SCAN. In our tests two Lu fluorides' gaps lay 1.2 to 1.3 eV under those with Y in place of Lu, against 0.2 to 0.3 in HSE06.", "The gap of a halide in r²SCAN is typically 25 to 35% too narrow, by our tests."], "values": {"refractive_index_at_long_wavelengths": 1.49, "electronic_permittivity": 2.21, "refractive_index_at_589_nm": 1.49, "refractive_index_at_589_nm_by_polarisation": {"along a": 1.49, "along b": 1.49, "perpendicular to the ab plane": 1.5}, "birefringence_at_long_wavelengths": 0.013, "birefringence_at_589_nm": 0.014, "abbe_number": 87, "onset_of_direct_absorption_at_1_per_μm_eV": 8.51, "onset_above_band_gap_eV": 0.14, "onset_of_direct_absorption_at_10_per_μm_eV": 8.73, "direct_absorption_at_589_nm_per_μm": 0, "efficiency_of_an_ideal_solar_cell_0.5_μm_thick_by_direct_absorption_percent": 0.0}, "structure": {"cell": {"a": 5.961, "b": 5.71, "c": 8.135, "beta": 103.2}, "sites": [["Lu", "2a", 0.1502, 0, 0.1864], ["Zr", "2a", 0.3176, 0.9932, 0.7264], ["F", "2a", 0.0317, 0.2875, 0.0157], ["F", "2a", 0.0668, 0.2343, 0.7085], ["F", "2a", 0.1015, 0.7169, 0.711], ["F", "2a", 0.265, -0.0014, 0.4741], ["F", "2a", 0.3647, -0.006, 0.9786], ["F", "2a", 0.4302, 0.2546, 0.2639], ["F", "2a", 0.4267, 0.7329, 0.254]], "relaxed_in": "r²SCAN", "starting_structure": "a calculated one from the Materials Project"}, "ground_state": {"method": "r²SCAN", "program": "dft", "energy_above_hull_meV_per_atom": 18, "magnetic_order": "none"}, "notes_on_the_results": {"notes": ["Every transition is moved up by 1.90 eV, which makes the least direct gap 8.40 eV, as in HSE06. That is also its band gap, to within 0.02 eV.", "The transition across r²SCAN's least direct gap, at Γ, is weak: its Kane energy 2|p|²/m is 0.01 eV, as a mean over polarisations. The first transition at that point whose mean Kane energy is 1 eV or more lies 1.67 eV higher.", "Some polarisation reaches 1 per μm at 8.48 eV, and at 8.58 eV all of them do, a spread of 0.11 eV. The first polarisation lies at 39° from a and the last at 14° from c, 79° apart.", "Up to 15 eV, the mean ε₂, smoothed by 0.1 eV, has 5 peaks, of which the lowest in energy and the most prominent are 0.61 at 8.9 eV, 2.8 at 10.2 eV, 1.5 at 11.9 eV and 3.8 at 14.2 eV.", "The remaining notes are on the crystal's structure and ground state.", "Another structure of this formula, one built by analogy in space group P2_1/c, lies 5 meV per atom below the crystal."]}, "run_times": {"this_property": ["HSE06 single point with band energies (18 atoms, 24 k-points, bands at 4 k-points): 24 s on 16 vCPUs (Intel Xeon).", "r²SCAN single point with independent-particle optics (18 atoms, 60 k-points, 30-point k-mesh for the optics, 167 bands, k·p interpolation between the k-points): 69 s on 4 vCPUs (Intel Xeon).", "r²SCAN single point with independent-particle optics (18 atoms, 60 k-points, 1 k-point for the optics, 59 empty bands): 49 s on 4 vCPUs (Intel Xeon).", "Together these used 14 vCPU-minutes."]}}